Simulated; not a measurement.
{"formula": "CoGe", "space_group": "C2/m", "property": "surface energy and work function", "of": {"face": "(3 1 -2)", "termination": "Ge, with CoGe at 0.14 Å beneath it as cut"}, "method": {"name": "r²SCAN on a slab", "program": "dft", "known_error": "In our r²SCAN tests, work functions were 0.2 eV too low on average and up to 0.7 (37 faces of 16 crystals), and five elements' mean surface energies within 21% of measurement; compounds' are untested."}, "notes": ["The slab has no spin, so any moment that Co would take up at the face is left out.", "The surface stress is rough: in our test on one face of a metal, it went from 0.8 to 1.9 N/m with the mesh and the thickness.", "The cut breaks 25.6 Co–Ge (2.35 to 2.50 Å), 9.1 Co–Co (2.44 to 2.69 Å) and 1.8 Ge–Ge (2.84 Å) bonds per nm², for the two new faces together.", "The slab is bare and stoichiometric. A learned potential (PET-OMat) chose its cut and starting positions, from which r²SCAN relaxed it. A reconstruction may have been missed, and no other thickness was tried.", "The remaining notes are on the crystal's structure and ground state.", "r²SCAN puts the magnetic metals Cr, Fe and Co too low in energy beside many of their compounds, so one that has been made can seem unstable, most of all where that element is among its competing phases."], "caution": "The crystal's structure or ground state is in some doubt; see the notes after the results.", "structure": {"cell": {"a": 11.621, "b": 3.712, "c": 4.874, "beta": 99.38}, "sites": [["Co", "2a", 0, 0, 0], ["Co", "2c", 0, 0, 0.5], ["Co", "4i", 0.1954, 0, 0.3252], ["Ge", "4i", 0.1837, 0, 0.818], ["Ge", "4i", 0.4307, 0, 0.7194]], "relaxed_in": "r²SCAN", "starting_structure": "a calculated one from the Materials Project", "slab": {"atoms": 48, "thickness_A": 11.4, "surface_cell": {"a": 7.19, "b": 8.05, "gamma": 71.0}}}, "values": {"surface_energy_J_per_m2": 1.77, "work_function_eV": 4.8, "tensile_surface_stress_averaged_over_directions_N_per_m": 2.3, "outer_atoms_move_out_from_slab_middle_A": {"Ge": 0.11}}, "ground_state": {"method": "r²SCAN", "program": "dft", "energy_above_hull_meV_per_atom": 58, "magnetic_order": "none"}, "notes_on_the_results": {"notes": ["The remaining notes are on the crystal's structure and ground state.", "The crystal lies 58 meV per atom above another structure of this formula, one built by analogy with a form of NiGe, in space group Pnma."]}, "run_times": {"this_property": ["The learned potential PET-OMat, first guess at the structure, which DFT may not use (8 atoms): 8 s on 4 vCPUs (Intel Xeon).", "The learned potential PET-OMat, screening and relaxations of candidate slabs, 4 runs (at most 112 atoms): from 35 s (1 face) to 7.4 min (17 faces) on 16 vCPUs (AMD EPYC), summing to 10 min.", "r²SCAN relaxation in a fixed cell, 3 runs (48 atoms, cell with vacuum): from 5.5 min (30 k-points, 4 steps) to 18 min (32 k-points, 7 steps) on 16 vCPUs, summing to 32 min.", "r²SCAN single point, 6 runs: from 39 s (8 atoms, 1,960 k-points) to 3.7 min (48 atoms, 60 k-points, cell with vacuum) on 16 vCPUs (AMD EPYC), summing to 12 min.", "Together these used 15 vCPU-hours.", "These runs were for 3 cuts of its faces together."]}}